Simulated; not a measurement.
{"film": "amorphous In–Ga oxide (In:Ga = 1:2)", "defect": "one added H", "method": "Plane-wave PAW DFT in VASP 6.6.1, with the potentials In_d, Ga_d_GW, Zn, O and H, at 450 eV, in a periodic amorphous cell of about 72 metal atoms, made self-consistent at the one k-point (¼, ¼, ¼). Each run begins with a rough one in PBEsol, which in a charged cell gives a BRMIX warning, as it starts from neutral atoms. Every run is a single point at a structure that r²SCAN relaxed in our DFT code, in a cell that a learned potential had quenched. A defect's structure is a minimum from a search about one site. It needn't be the lowest there, nor its charge the stable one. The cell has one defect for about 100 O, and a uniform background cancels any charge. Its O are matched to the perfect film's by the least movement, which also names any vacant site, and a distance from the defect is from the nearest of that site and its H. r²SCAN and LAK are meta-GGAs, and HSE06 is a screened hybrid. A shift is a core electron's binding energy, as XPS sees it, less its element's mean in the perfect cell. An initial-state shift has no hole, and is that of the depth of r²SCAN's 1s level, for the metals too. A shift with the hole comes from the cost in total energy of taking an electron from one atom's O 1s, In 3d, Ga 2p or Zn 2p shell and out of the cell, while the valence electrons relax, without spin, and the atoms and the other core electrons are held. That cost less the 1s level's depth is set against its mean over eight O, or two atoms of that metal, drawn at random from the perfect cell, and the difference is added to the initial-state shift. A defect's cell is aligned with the perfect one on the levels of the half of the atoms that lie furthest from the defect. The atoms described are any hydroxyl's O, the nearest metal to any H on metal and, where electrons are trapped, the nearby metal or pair of metals whose spheres gain most s electrons in r²SCAN. Beside an H, those must also match the metals that hold the electrons in our DFT code. If that leaves no O or no metal, the most changed one is added, which is that within 4 Å whose 1s level the defect moves most, up or down. In, Ga and Zn count as bonded to O within 2.65, 2.35 and 2.5 Å, and to H within 2.45, 2.2 and 2.25, and H to O within 1.3.", "film's_making": "The film is modelled by 8 cubic, periodic and stoichiometric cells of 180 atoms, with no surface and no hydrogen of their own. A learned potential cooled each from a melt, at 10 K/ps from 1,900 to 700 K, at no pressure. r²SCAN relaxed the cells to zero pressure, though a cube keeps a shear stress of about 1 GPa, and aged them: it put a vacancy (neutral, and +2) or a proton at each O, or a hydride beside each metal atom, relaxed, undid that and relaxed again, and kept any form that was over 0.04 eV lower with no O–O or metal–metal bond. A wider search can still find lower ones. A sputtered or ALD film isn't made so, and its structure may differ.", "known_errors": "An initial-state shift can have the wrong sign beside a defect: in our first 450 or so defects, r²SCAN's hole added 0.4 to 1.0 eV at a hydroxyl, and took 0.3 to 1.0 eV from a metal with trapped electrons, 0.2 ± 0.1 from a hydride's metal and 0.1 ± 0.2 from an O beside a vacancy. Beside a charged defect that was alone, with no free carriers, the shifts would be roughly 0.2 eV higher for each positive charge and lower for each negative one, which can be 100% of them, and that isn't added. The few drawn atoms leave the zero of the shifts with a hole unsure by about 0.04 eV, or 8% of a shift of 0.5 eV. In five defects' cells, a cutoff of 600 eV or four k-points moved r²SCAN's shifts by at most 0.01 eV, or 2% of their mean size. Between gases, such shifts were within about 5% of those of PySCF with all electrons, though each metal had only two or three gases. No larger cell was tried, and no second code has repeated a film.", "lab_check": "Against hydroxyls' measured O 1s shifts in eight crystalline hydroxides and oxyhydroxides, r²SCAN's were 14% (0.16 eV) off on average, mostly too small, which passes our bar of 25%. LAK's and HSE06's were 12% off. In amorphous InGaZnO₄, ZnGa₂O₄ and ZnAl₂O₄, seven separations of O 1s from a metal's line, less the same in that metal's own oxide, were 92% (0.23 eV) off in r²SCAN, which misses that bar, though the sources themselves scatter by 0.1 to 0.3 eV. The shifts of metal–metal bonds in GaSe and InSe had the right sign and were 33% too small, but are too few for a test. No shift at a vacancy or a hydride was checked.", "series": "XPS shifts: added H atoms in amorphous In–Ga oxide (In:Ga = 1:2)", "cell": {"name": "cell 8, site 147", "atoms_with_no_defect": "In24 Ga48 O108", "side_Å": 13.18, "film's_density_g/cm³": 5.82}, "charge": "−1", "hydrogen_is": "a hydroxyl", "atoms_within_4_Å_of_the_defect_or_described_below,_by_their_numbers_in_this_cell,_xyz_in_Å": "H 180: 0.00 0.00 0.00; O 106: 0.98 0.02 0.01; O 142: -1.69 0.68 -0.06; O 147: 0.04 -0.12 -2.37; Ga 34: 1.61 0.38 1.74; Ga 29: 1.66 -0.73 -1.58; Ga 50: -0.98 2.26 0.48; O 76: 0.65 -1.22 2.16; O 130: 0.32 1.88 1.81; In 13: -1.85 -0.72 -1.74; O 136: -1.78 -1.97 -0.07; O 108: 0.03 2.87 -1.02; Ga 49: 0.34 1.74 -2.49; In 20: -2.73 -0.44 1.37; O 80: 1.23 -2.64 -1.07; O 117: 2.24 1.12 -2.11; In 21: 1.06 -3.04 1.17; O 169: 3.37 0.36 0.71; Ga 27: 3.22 1.69 -0.66; Ga 25: -0.35 -1.17 3.70; In 15: 3.22 3.64 0.96", "about_this_form": ["A wider search in r²SCAN has since found a lower form at this site and charge.", "Its H is bonded as at charge +1, and metals nearby trap the two further electrons. Except in Ga-rich films with no In, such forms nearly always lie over their site's form at +1 in HSE06, even with the Fermi level at the conduction edge.", "The film doesn't go back once this defect is undone, so its changes include a lasting rearrangement."], "atoms": [{"line": "O 1s of atom 106", "is": "a hydroxyl's O", "neighbours_(and_how_many_O_each_metal_has)": "Ga at 1.88 Å (5 O), Ga at 1.88 Å (5 O); H at 0.977 Å", "from_the_defect_Å": 0.98, "in_the_perfect_film": "Ga at 1.86 Å (4 O), Ga at 1.93 Å (4 O), Ga at 1.96 Å (5 O)", "moved_from_there_Å": 1.59, "initial-state_shift_in_r²SCAN_eV": 0.09, "of_which_the_change_from_the_perfect_film_eV": -0.52, "shift_with_the_hole_eV": {"r²SCAN": 0.8, "LAK": 0.89, "HSE06": 0.79}}, {"line": "In 3d of atom 15", "is": "a metal with a share of the trapped electrons", "neighbours": "O at 2.10, 2.10 and 2.14 Å; nearest metal Ga at 2.54 Å", "from_the_defect_Å": 4.96, "in_the_perfect_film": "O at 2.03, 2.05, 2.08, 2.09 and 2.31 Å; nearest metal In at 3.02 Å", "moved_from_there_Å": 0.7, "s_electrons_gained_in_r²SCAN": 0.16, "initial-state_shift_in_r²SCAN_eV": 0.1, "of_which_the_change_from_the_perfect_film_eV": 0.24, "shift_with_the_hole_eV": {"r²SCAN": -0.36, "LAK": -0.39, "HSE06": -0.39}}, {"line": "Ga 2p of atom 27", "is": "a metal with a share of the trapped electrons", "neighbours": "O at 1.83, 1.84 and 1.92 Å; nearest metal In at 2.54 Å", "from_the_defect_Å": 3.7, "in_the_perfect_film": "O at 1.80, 1.80, 1.83 and 1.93 Å; nearest metal Ga at 2.81 Å", "moved_from_there_Å": 0.25, "s_electrons_gained_in_r²SCAN": 0.06, "initial-state_shift_in_r²SCAN_eV": -0.09, "of_which_the_change_from_the_perfect_film_eV": 0.03, "shift_with_the_hole_eV": {"r²SCAN": -0.62, "LAK": -0.66, "HSE06": -0.65}}], "other_atoms_within_4_Å": {"columns": "the atom (and its neighbours), its distance from the defect in Å, its initial-state shift in r²SCAN, and the change in that from the perfect film, in eV", "rows": ["O 142 (In2Ga) 1.82 -0.25 0.26", "O 147 (InGa2) 2.37 -0.69 -0.23", "Ga 34 (5 O, was 4 O) 2.40 0.05 -0.42", "Ga 29 (5 O) 2.40 0.05 -0.22", "Ga 50 (4 O) 2.50 0.04 0.20", "O 76 (InGa2) 2.56 -0.03 -0.60", "O 130 (Ga3) 2.63 0.17 -0.40", "In 13 (5 O) 2.63 -0.19 0.12", "O 136 (In2Ga) 2.66 -0.28 0.05", "O 108 (Ga3) 3.05 0.23 0.22", "Ga 49 (5 O) 3.06 -0.50 -0.04", "In 20 (6 O) 3.08 -0.15 0.14", "O 80 (In2Ga2) 3.10 0.17 -0.17", "O 117 (Ga4) 3.28 -0.41 -0.15", "In 21 (5 O) 3.43 0.48 0.02", "O 169 (In2Ga2, was InGa2) 3.46 -0.22 0.02", "Ga 25 (4 O) 3.89 -0.12 -0.31"]}, "initial-state_shifts_in_r²SCAN_of_the_cell's_107_O_other_than_a_hydroxyl's": {"mean_change_from_the_perfect_film_of_the_9_within_4_Å_eV": -0.11, "greatest_eV": {"here": 1.14, "at_the_same_sites_in_the_perfect_film": 0.97}, "number_over_+0.8_eV": {"here": 2, "at_the_same_sites_in_the_perfect_film": 3}}, "rough_addition_to_the_shifts_beside_the_defect_if_it_were_alone,_with_no_background_or_free_carriers,_as_a_point_charge_in_the_film's_calculated_static_permittivity_eV": -0.2, "mean_seconds_for_one_hole_on_16_vCPUs,_with_the_last_two_starting_from_r²SCAN's_orbitals": {"the start in PBEsol": 256, "r²SCAN": 442, "LAK": 609, "HSE06": 2829}, "run_times": ["r²SCAN ground state, with core levels and field gradients, in VASP, 2 runs (180 to 181 atoms): 414 to 852 s each on 16 vCPUs (AMD EPYC).", "single points with a core hole in r²SCAN, then LAK, then HSE06, in VASP, 3 runs (181 atoms): 3,204 to 5,355 s each on 16 vCPUs (AMD EPYC, Intel Xeon).", "LAK ground state, with core levels and field gradients, in VASP (181 atoms): 745 s on 16 vCPUs (AMD EPYC).", "HSE06 ground state, with core levels and field gradients, in VASP (181 atoms): 4,152 s on 16 vCPUs (Intel Xeon)."]}